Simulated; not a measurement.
{"formula": "BiIn2S4", "space_group": "P4/nnc", "property": "surface energy and band edges", "of": {"face": "(1 0 1)", "terminations": ["S, with In at 0.30 Å, S at 0.60 Å, S at 1.60 Å, In at 1.94 Å, S at 2.23 Å and Bi at 2.78 Å beneath it as cut", "S, with In at 0.34 Å, S at 0.64 Å and Bi at 1.18 Å beneath it as cut"]}, "method": {"name": "r²SCAN+rVV10 on a slab", "program": "dft"}, "notes": ["The cut breaks 3.5 In–S (2.48 to 2.49 Å) and 1.7 Bi–S (2.83 Å) bonds per nm², for the two new faces together.", "The slab's two sides differ, so its energy and stress are their means, and any pair of numbers is in the order of the terminations.", "The slab is bare and stoichiometric. A learned potential (PET-OMat) chose its cut.", "The values leave out spin–orbit coupling.", "The remaining notes are on the crystal's structure and ground state.", "Without spin–orbit coupling, the gap in r²SCAN+rVV10 of a compound of Pb, Bi or Po can be far wider than the real one, as it is in PbTe and Bi₂Te₃.", "With spin–orbit coupling a gap in r²SCAN+rVV10 is usually too narrow, so it needn't be nearer the real one than the gap without."], "caution": "Some of these results are doubtful; see the notes after them.", "values": {"mean_surface_energy_J_per_m2": null, "ionisation_energy_eV": null, "electron_affinity_eV": null}, "structure": {"origin_choice": 2, "cell": {"a": 7.565, "c": 13.199}, "sites": [["Bi", "4e", 0.25, 0.25, 0.1284], ["In", "4c", 0.25, 0.75, 0.75], ["In", "4d", 0.25, 0.75, 0], ["S", "16k", 0.0797, 0.5724, 0.6256]], "relaxed_in": "r²SCAN+rVV10", "starting_structure": "a guess, made by putting other elements into another crystal's structure, and relaxing or resizing it with learned potentials", "slab": {"atoms": 84, "thickness_A": 19.7, "surface_cell": {"a": 7.57, "b": 15.21, "gamma": 90.0}}}, "ground_state": {"method": "r²SCAN+rVV10", "program": "dft", "energy_above_hull_meV_per_atom": 41, "magnetic_order": "none"}, "notes_on_the_results": {"notes": ["As cut, the slab has an electric field inside, from a polar cut or from charge that passes between its sides, and it wasn't relaxed. Another termination of this face needn't have one. Such a field tilts a slab's levels, and makes its energy depend on its thickness. So its figures are unreliable, and none is given as a value."], "on_the_method": {"known_error": "None applies, since it gives no value."}}, "run_times": {"this_property": ["The learned potential PET-OMat, first guess at the structure, which DFT may not use (28 atoms): 9 s on 4 vCPUs (Intel Xeon).", "The learned potential PET-OMat, screening and relaxations of candidate slabs, 5 runs: from 98 s (at most 128 atoms, 1 face) to 7.6 min (at most 128 atoms, 13 faces) on 16 vCPUs, summing to 20 min.", "r²SCAN+rVV10 relaxation in a fixed cell, 6 runs (cell with vacuum): from 51 s (56 atoms, 6 k-points, 6 steps) to 5.0 min (84 atoms, 3 k-points, 21 steps) on 16 vCPUs (AMD EPYC), summing to 11 min.", "r²SCAN+rVV10 single point, 11 runs: from 16 s (56 atoms, 2 k-points, cell with vacuum) to 4.7 min (84 atoms, 32 k-points, cell with vacuum) on 16 vCPUs (AMD EPYC), summing to 12 min.", "r²SCAN+rVV10 single point, 4 runs (28 atoms): from 29 s (21 k-points) to 37 s (24 k-points) on 4 vCPUs (AMD EPYC), summing to 2.2 min.", "r²SCAN+rVV10 single point with band energies, 2 runs (84 atoms, cell with vacuum): 2.0 min (6 k-points, bands at 17 k-points) and 2.3 min (4 k-points, bands at 14 k-points) on 16 vCPUs (AMD EPYC).", "r²SCAN+rVV10 single point with band energies, 2 runs (28 atoms, bands at 1 k-point): 18 s (8 k-points) and 22 s (18 k-points) on 4 vCPUs (AMD EPYC).", "HSE06 single point with band energies (28 atoms, 18 k-points, bands at 2 k-points): 35 s on 32 vCPUs (AMD EPYC).", "HSE06 single point, 2 runs (56 atoms, 2 k-points, cell with vacuum): 19 to 20 min each on 16 vCPUs (AMD EPYC).", "Together these used 24 vCPU-hours.", "These runs were for 5 cuts of its faces together."]}}